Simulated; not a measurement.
{"formula": "HfTiSe4", "space_group": "P2/m", "property": "infrared spectrum", "method": {"name": "r²SCAN+rVV10, from the harmonic vibrations at Γ and the Born charges, with the response to a field in r²SCAN", "program": "dft", "known_error": "In our tests of r²SCAN on 200 measured infrared and Raman lines of 41 crystals, half of the frequencies were within 1.6% and nine in ten within 7%, soft ones worst, but no intensity was compared with a measurement."}, "notes": ["By symmetry, the optical modes are 4Ag + 2Bg, seen in Raman spectra alone; and 3Au + 6Bu, seen in infrared spectra alone.", "Only a few kinds of bond are examined in naming a mode's motion, so it may also stretch others.", "The lines are at their harmonic, transverse frequencies, and a negative one is imaginary. Stability away from Γ wasn't calculated. Intensities are areas, averaged over directions and for a mole of the formula as it's written. A relative one has the largest as 100, and is null where symmetry forbids the line. Brackets give the direction of the field that is absorbed. Only the main shares of the kinetic energy are given."], "caution": "Some of these results are doubtful; see the notes after them.", "values": {"infrared_active_lines": 9, "strongest_line_cm-1": null}, "structure": {"cell": {"a": 6.129, "b": 3.657, "c": 6.335, "beta": 90.04}, "sites": [["Hf", "1a", 0, 0, 0], ["Ti", "1f", 0, 0.5, 0.5], ["Se", "2m", 0.2472, 0, 0.3429], ["Se", "2n", 0.2543, 0.5, 0.8241]], "relaxed_in": "r²SCAN+rVV10", "starting_structure": "a calculated one from the Materials Project"}, "ground_state": {"method": "r²SCAN+rVV10", "program": "dft", "energy_above_hull_meV_per_atom": 15, "magnetic_order": "none"}, "notes_on_the_results": {"notes": ["In r²SCAN+rVV10 the gap is only 0.06 eV, under our limit of 0.1 eV, below which the response to a field may not be converged. So the spectrum's numbers are only as calculated, and the instability is unsure too. None but the number of lines counts as a value.", "The mode at 81i cm⁻¹ would give the strongest line if its frequency were real.", "The Born charges, as means over directions and each element's atoms, are 5.25 for Hf, 6.61 for Ti and −2.97 for Se. A line's dipole needn't follow from the mean Born charges, since their principal values run from 1.51 to 8.10 for Hf, from 2.34 to 9.82 for Ti and from −4.94 to −0.95 for Se.", "An imaginary frequency means that in r²SCAN+rVV10 the crystal would distort along that vibration. Moving the atoms along the vibration at 81i cm⁻¹ would lower the space group to P2.", "The highest longitudinal wave lies at 289 cm⁻¹.", "Spin–orbit coupling closes the gap in r²SCAN+rVV10, so these values, which leave it out, may be far off.", "The remaining notes are on the crystal's structure and ground state.", "In r²SCAN+rVV10, a gap as narrow as this crystal's is often half the real one, or less.", "Spin–orbit coupling takes the ground state's density of states at the Fermi level from 0.00 to 0.05 per eV per atom."]}, "run_times": {"this_property": ["r²SCAN+rVV10 finite-difference Γ-point phonons with their ground state (6 atoms, 240 k-points): 56 s on 16 vCPUs (AMD EPYC).", "r²SCAN DFPT permittivity and Born charges with their ground state (6 atoms, 240 k-points, 2,600-point k-mesh for the density and further k-points of its own for the field's response): 74 s on 16 vCPUs (AMD EPYC).", "Together these used 35 vCPU-minutes."]}}